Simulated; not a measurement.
{"formula": "Ag2Au3Zn6", "space_group": "Cmmm", "property": "orbital make-up of the electronic states", "method": {"name": "r²SCAN, with Löwdin's projections of the states", "program": "our DFT code", "known_error": "In our tests on 61 crystals, our DFT code and VASP agreed within 0.05 eV on a centre and 1 point on a share nine times in ten, but another choice of orbitals often changes a share by 10 to 60% of itself, and typically moves a centre by 0.1 eV, or by 0.3 for an early metal's d and 0.7 for a metal's p."}, "notes": ["Our DFT code projects the states on free atoms' orbitals, made orthogonal by Löwdin's method, and our own script averages over energy, so counts and shares are approximate.", "A shell's centre is the mean energy of the middle 80% of its filled states, over all its element's atoms, and its marks are the means around their 10% and 90% points. Its count includes its share of the bonds, so a formally empty shell has one too.", "In our tests against measurement (in arXiv:1505.05245 and arXiv:2007.11150), r²SCAN put the d states of Zn and Cd 1.6 to 3.2 eV too high.", "Energies are from the Fermi level, and states are counted down to −12 eV, or −17 for Zn 3d. A shell may have gaps between its marks, so its centre is a mean and needn't be a level. Weight in a distant band can pull a mark far out, and the centre too.", "Densities of states are of both spins, and are converged to about 5%, except beside narrow peaks and in dips. Those at the Fermi level are averaged over about 0.1 eV, so beside a steep edge they take in its tail.", "These states are calculated without spin–orbit coupling, which would split Au 5d."], "caution": "Some of these results are doubtful; see the notes after them.", "values": {"filled_shells": {"Ag 4d": {"electrons_per_atom": 9.8, "centre_eV": -5.54, "lower_mark_eV": -7.2, "upper_mark_eV": -4.1}, "Au 5d": {"electrons_per_atom": 9.8, "centre_eV": -4.85, "lower_mark_eV": -6.8, "upper_mark_eV": -3.4}, "Zn 3d": {"electrons_per_atom": 10.0, "centre_eV": -7.76, "lower_mark_eV": -8.3, "upper_mark_eV": -6.9}}, "states_at_the_fermi_level_per_eV_per_atom": 0.25, "mean_states_per_eV_per_atom_in_ranges_from_the_fermi_level": {"−1.5 to 0 eV": 0.29, "−0.3 to 0 eV": 0.28, "0 to 0.3 eV": 0.23, "0 to 1.5 eV": 0.24}, "shares_at_the_fermi_level_percent": {"Au 5d": 7, "Ag 4d": 3, "Zn 3d": 1, "the rest": 89}, "states_at_the_fermi_level_per_eV_per_atom_of_its_element": {"Ag 4d": 0.038, "Au 5d": 0.066, "Zn 3d": 0.004}}, "structure": {"cell": {"a": 8.473, "b": 14.706, "c": 2.858}, "sites": [["Ag", "4g", 0.2156, 0, 0], ["Au", "2c", 0.5, 0, 0.5], ["Au", "4i", 0, 0.2464, 0], ["Zn", "4j", 0, 0.0934, 0.5], ["Zn", "8q", 0.2034, 0.3451, 0.5]], "relaxed_in": "r²SCAN", "starting_structure": "a calculated one from the Alexandria database"}, "ground_state": {"method": "r²SCAN", "program": "our DFT code", "energy_above_hull_meV_per_atom": 98, "magnetic_order": "none"}, "notes_on_the_results": {"notes": ["Within 1.5 eV of the Fermi level the density of states, per eV and atom and averaged over about 0.1 eV, is highest (0.36) at −1.05 eV. Within 1.5 eV of the Fermi level it is lowest (0.20) at +0.70 eV.", "The rest of the states lies in shells that aren't named, such as most elements' outer s, or in no orbital, as between the atoms. At the Fermi level it is so large that the named shells are a poor description. Most metals' empty p shells aren't projected on, so their neighbours' counts and shares take in part of that weight."]}, "run_times": {"this_property": ["Our DFT code, r²SCAN single point with density of states (11 atoms, 300 k-points, 1,863-point k-mesh for the density of states): 43 s on 16 vCPUs (Intel Xeon)."]}}